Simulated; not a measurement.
{"formula": "IrSbS", "space_group": "Pbca", "property": "point defect", "of": {"defect": "S vacancy"}, "method": {"name": "DD-RSH-CAM supercell at one k-point, with the atoms held where r²SCAN left them after a search in PBEsol, and corrected for its size", "program": "VASP 6.6.1, with our DFT code for the band gap and the permittivities, and pydefect 0.10.1 for the correction", "known_error": "Seven anion vacancies' levels were 0.2 eV from measured ones on average."}, "notes": ["Charges from +2 to −4 were calculated, in a supercell of 96 atoms whose images lie 12.3 Å apart. There, at one mean-value k-point, away from Γ, VASP relaxed 20 defect structures with PBEsol, and then, with r²SCAN, the best at each charge that the defect held. A relaxation stops, often at its first step in the second functional, once it is predicted to gain under 4 meV more in the first or 8 meV in the second, and that gain is counted. One that runs out of steps may have up to 50 meV left. The size correction (after Kumagai and Oba) uses a static permittivity of 17.3 to 19.3 by axis.", "The remaining notes are on the crystal's structure and ground state.", "The gap in r²SCAN is typically 20 to 30% too narrow, by our tests."], "caution": "Some of these results are doubtful; see the notes after them.", "values": {"host_band_gap_eV": 1.94, "further_charges_may_be_stable": true}, "structure": {"cell": {"a": 6.074, "b": 6.159, "c": 12.189}, "sites": [["Ir", "8c", 0.0102, 0.1755, 0.1202], ["Sb", "8c", 0.118, 0.061, 0.3203], ["S", "8c", 0.1226, 0.6905, 0.5675]], "relaxed_in": "r²SCAN", "starting_structure": "a guess, made by putting other elements into another crystal's structure, and relaxing or resizing it with learned potentials"}, "ground_state": {"method": "r²SCAN", "program": "our DFT code", "energy_above_hull_meV_per_atom": 0, "magnetic_order": "none"}, "notes_on_the_results": {"notes": ["VASP then ran DD-RSH-CAM on six of the defect's structures and on the perfect cell, with the atoms held. Those are the states that were stable in r²SCAN or might become so, and the hybrid hasn't tested any other charge. The valence-band top is the perfect cell's highest level, moved by r²SCAN's step from its k-point to the true top, and the gap of 1.9 eV is DD-RSH-CAM's by our DFT code. These values leave out spin–orbit coupling, which hardly changes the ground state's gap. DD-RSH-CAM's share of exact exchange falls from 100% at short range to 7% at long range, which is the inverse of the crystal's electronic permittivity, and is half way between at 0.3 Å. Where a band edge is made of d levels whose shell isn't full, DD-RSH-CAM's gap can be far too wide: by 1 to 3 eV in the monoxides from MnO to NiO (Liu et al., 2020, J. Phys.: Condens. Matter 32, 015502). In our tests it is 0.7 eV too wide in TiO₂, whose shell is empty, and in LiCoO₂, whose cobalt has no moment, it is 6.5 eV where HSE06 gives 4.2.", "A carrier is widely spread in the hybrid. In so small a cell its exchange with itself and the size correction then make its level too deep, so that isn't settled.", "A charge of +1, +2, −2 or −3 isn't counted, since its last carriers are probably the band's own, which only so small a cell holds near the defect.", "As the Fermi level rises through the gap, the defect's charge seems to go from +2 to +1, then 0, then −1, then −2, then −3. (+2/+1) isn't settled, and came out 0.06 eV above the valence-band top and 1.88 eV below the conduction-band bottom. (+1/0) isn't settled, and came out 0.17 eV above the valence-band top and 1.78 eV below the conduction-band bottom. (0/−1) isn't settled, and came out 1.39 eV above the valence-band top and 0.55 eV below the conduction-band bottom. (−1/−2) isn't settled, and came out 1.68 eV above the valence-band top and 0.26 eV below the conduction-band bottom. (−2/−3) isn't settled, and came out 1.81 eV above the valence-band top and 0.13 eV below the conduction-band bottom.", "Counting from the valence-band top, the study from r²SCAN's energies, in HSE06's gap of 2.1 eV, has (0/−1) at 1.79 eV. That puts (0/−1) 0.29 eV below HSE06's conduction-band bottom.", "At a charge of 0, its 3 nearest Ir (at first 2.43 to 2.46 Å away) move about 0.05 Å outwards, and its nearest Sb (at first 2.52 Å away) moves about 0.4 Å inwards. At a charge of −1, with one unpaired electron and 58% of the atoms' spin on three Ir and one Sb, its 3 nearest Ir (at first 2.43 to 2.46 Å away) move about 0.05 Å outwards, and its nearest Sb (at first 2.52 Å away) moves about 0.35 Å inwards. At a charge of +1, with one unpaired electron and 38% of the atoms' spin on one Sb and one Ir, its 3 nearest Ir (at first 2.43 to 2.46 Å away) move about 0.05 Å outwards, and its nearest Sb (at first 2.52 Å away) moves about 0.1 Å inwards. At a charge of −2, its 3 nearest Ir (at first 2.43 to 2.46 Å away) move about 0.05 Å outwards, and its nearest Sb (at first 2.52 Å away) moves about 0.35 Å inwards. At a charge of +2, its 3 nearest Ir (at first 2.43 to 2.46 Å away) move about 0.1 Å outwards, and its nearest Sb (at first 2.52 Å away) moves about 0.15 Å outwards.", "At a charge of +2, +1, −2 and −3 a carrier has a wide orbital, which in so small a cell gains up to 0.10 eV too much by exchange with itself, so it may be bound that much less.", "This method has missed carriers that trap themselves on low-spin Co in its oxides, so it may miss one on Ir here, and a level near a band edge may in truth be deeper. That near the valence-band top, and at so high a charge, (+2/+1) may not lie in the gap at all, given the error of the correction for the cell's size. That near the conduction-band bottom, and at so high a charge, (−1/−2) and (−2/−3) may not lie in the gap at all, given the error of the correction for the cell's size.", "Another form of this crystal is 4 meV per atom lower, so this one may be unstable to a distortion that this supercell can't hold."]}, "run_times": {"this_property": ["Our DFT code, r²SCAN DFPT permittivity and Born charges with their ground state (24 atoms, 48 k-points, further k-points of its own for the field's response): 36 s on 16 vCPUs (AMD EPYC).", "Our DFT code, RPA@r²SCAN dielectric matrix at one q-point with its ground state (24 atoms, 2 k-points, 1,902 empty bands, 150 eV screening cutoff): 2.4 min on 16 vCPUs (Intel Xeon).", "Our DFT code, DD-RSH-CAM single point (24 atoms, 75 k-points): 5.4 min on 32 vCPUs (Intel Xeon).", "Our DFT code, DD-RSH-CAM's screened stand-in single point with band energies (24 atoms, 75 k-points, bands at 6 k-points): 13 min on 32 vCPUs (Intel Xeon).", "Our DFT code, r²SCAN single point (24 atoms, 24 k-points): 16 s on 4 vCPUs (AMD EPYC).", "Our DFT code, HSE06 single point with band energies (24 atoms, 75 k-points, bands at 6 k-points): 7.0 min on 32 vCPUs (AMD EPYC).", "Our DFT code, r²SCAN single point with band energies (24 atoms, 75 k-points, bands at 4 k-points): 9 s on 16 vCPUs (AMD EPYC).", "Our DFT code, r²SCAN DFPT Γ-point phonons, permittivity and Born charges with their ground state (24 atoms, 48 k-points, further k-points of its own for the field's response): 2.7 min on 16 vCPUs (AMD EPYC).", "pydefect, finite-size charge corrections, 28 runs: 2 to 3 s each on 4 vCPUs, summing to 67 s.", "Its runs, timed or not, include those on the perfect crystal, and the semilocal search for the defect's structures."]}}